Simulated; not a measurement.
{"formula": "MoO2", "space_group": "P4_2/mnm", "property": "vacancy", "of": {"defect": "O vacancy", "charge": 0}, "method": {"name": "r²SCAN+U (U = 2.7 eV on Mo) supercell, relaxed in a fixed cell", "program": "dft"}, "notes": ["It is in a ferromagnetic supercell of 72 atoms that repeats every 9.3 Å.", "The crystal is a metal, so the vacancy's electrons weren't started on chosen atoms, where a U might hold them.", "With a U, the energy of elemental O has a shift that is fitted to measured formation enthalpies.", "In the compound the chemical potential of O is at most its element's, and wherever it is lower, the vacancy costs less by as much.", "The remaining notes are on the crystal's structure and ground state.", "r²SCAN+U can choose the wrong magnetic order, or give one to a crystal that really has none."], "caution": "The crystal's structure or ground state is in some doubt; see the notes after the results.", "values": {"formation_energy_with_its_atom_put_in_its_element_eV": 5.05, "the_same_with_no_atom_moved_eV": 5.11, "element_as": "O₂'s fitted energy", "change_of_net_moment_muB": 2.0}, "structure": {"cell": {"a": 4.655, "c": 3.201}, "sites": [["Mo", "2a", 0, 0, 0], ["O", "4f", 0.3033, 0.3033, 0]], "relaxed_in": "r²SCAN+U (U = 2.7 eV on Mo)", "starting_structure": "a calculated one from the Materials Project"}, "ground_state": {"method": "r²SCAN+U", "program": "dft", "energy_above_hull_meV_per_atom": 0, "magnetic_order": "ferromagnetic"}, "notes_on_the_results": {"notes": ["Relaxing moves the nearest atoms: 3 Mo by 0.01 Å outwards on average.", "A learned potential (PET-OMat) gave DFT its first guess, and found no other low minimum by pushing the atoms around this vacancy.", "The remaining notes are on the crystal's structure and ground state.", "The crystal's relaxation moved far from the starting structure.", "The crystal's relaxation began in space group P2_1/c with 12 atoms in the primitive cell, and ended within 0.03 Å of the higher symmetry of space group P4_2/mnm.", "Learned potentials relaxed some other structures of this formula and put them higher, and DFT didn't calculate them, so one may still be lower.", "The crystal comes out as a metal with its U, which suits insulators: a U favours moments, and an order of charges or orbitals that would open a gap can be missed.", "A U works against bonds between atoms of Mo or W, and favours moments in their place: in our tests with r²SCAN, it removed the pairs of MoO₂'s measured structure, and took the real La₂Mo₂O₇ from 9 to 67 meV per atom above the hull. Here such atoms have moments and lie near enough to bond, so those moments, the structure and any gap may be false, and the crystal may seem more stable than it is."]}, "run_times": {"this_property": ["The learned potential PET-OMat, relaxations of a supercell with a vacancy (71 atoms, 1 defect position): 25 s on 16 vCPUs (AMD EPYC).", "r²SCAN+U relaxation in a fixed cell, 2 runs (16 k-points, spin-polarised): 11 min (71 atoms, 5 steps) and 14 min (72 atoms, 4 steps) on 16 vCPUs (Intel Xeon).", "r²SCAN+U single point, 2 runs (spin-polarised): 83 s (71 atoms, 16 k-points) and 1.7 min (12 atoms, 1,200 k-points) on 16 vCPUs (AMD EPYC).", "r²SCAN+U single point (12 atoms, 96 k-points, spin-polarised): 8 s on 4 vCPUs (AMD EPYC).", "r²SCAN+U single point (71 atoms, 200 k-points, spin-polarised): 12 min on 32 vCPUs (AMD EPYC).", "Together these used 14 vCPU-hours.", "Its runs, timed or not, include those on the perfect crystal, but not any shared ones behind its element's energy."]}}